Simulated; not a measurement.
{"formula": "Cu2CdSnS4", "space_group": "I-42m", "property": "point defect", "of": {"defect": "Li on Cd's site"}, "method": {"name": "HSE06 supercell at one k-point, with the atoms relaxed from where r²SCAN left them after a search in PBEsol, and corrected for its size, with r²SCAN's changes of energy in a larger supercell of 128 atoms", "program": "VASP 6.6.1, with our DFT code for the band gap and the permittivities, our DFT code for the step to the valence-band top and the gap's change on relaxing, and pydefect 0.10.1 for the correction", "known_error": "Only two deep acceptors' levels were checked, which were 0.06 and 0.13 eV deeper than measured; those tests had no larger supercell and no relaxation in the hybrid. Any check of this hybrid's levels against measurement, here or in the notes, used r²SCAN's step from the supercell's highest filled level to the valence-band top. None was repeated with the hybrid's own step, which is used here. That step is calculated in our DFT code, and is taken to be the same in VASP."}, "notes": ["Charges from +1 to −1 were calculated, in a supercell of 48 atoms whose images lie 10.4 Å apart. There, at one mean-value k-point, away from Γ, VASP relaxed nine defect structures with PBEsol, and then, with r²SCAN, the best at each charge that the defect held. A relaxation stops, often at its first step in the second functional, once it is predicted to gain under 4 meV more in the first or 8 meV in the second, and that gain is counted. One that runs out of steps may have up to 50 meV left. The size correction (after Kumagai and Oba) uses a static permittivity of 11.6 to 11.7 by axis, from our DFT code's perturbation theory with r²SCAN. That functional gives this crystal a direct gap of only 0.29 eV, so the permittivity is a rough one, from a coarse k-mesh that avoids the points of high symmetry.", "Only the nearest neighbours are listed, so longer bonds may be left out.", "A shallow level's depth isn't the hybrid's own, since the model takes its mass and permittivity from the study in r²SCAN.", "The remaining notes are on the crystal's structure and ground state.", "r²SCAN puts Cu's and Ag's filled d levels too high, so such a compound's gap is typically 0.6 to 1.1 eV too narrow, and can close."], "caution": "Some of these results are doubtful; see the notes after them.", "values": {"host_band_gap_eV": 1.21, "stable_charges": [0, -1], "transition_levels": [{"charges": "0/-1", "above_valence_band_eV": 0.06, "below_conduction_band_eV": 1.15, "kind": "shallow acceptor"}]}, "structure": {"cell": {"a": 5.582, "c": 10.882}, "sites": [["Cu", "4d", 0, 0.5, 0.25], ["Cd", "2a", 0, 0, 0], ["Sn", "2b", 0, 0, 0.5], ["S", "8i", 0.2416, 0.2416, 0.3603]], "relaxed_in": "r²SCAN", "starting_structure": "a calculated one from the Materials Project"}, "ground_state": {"method": "r²SCAN", "program": "our DFT code", "energy_above_hull_meV_per_atom": 6, "magnetic_order": "none"}, "notes_on_the_results": {"notes": ["VASP then relaxed the perfect cell and three of the defect's structures in HSE06, on the same lattice. The perfect cell's atoms moved by up to 0.04 Å, which gained 0.15 eV, and the defect's structures were given the same moves beforehand. The valence-band top is the perfect cell's highest level, moved by HSE06's own step from its k-point to the true top. The gap of 1.21 eV is HSE06's by our DFT code on r²SCAN's structure, plus the 0.14 eV by which relaxing widened it in the crystal's own cell. These values leave out spin–orbit coupling, which narrows the ground state's gap by 0.03 eV. The step from the perfect cell's highest filled level to the valence-band top is 0.17 eV, by two HSE06 runs in our DFT code: the relaxed perfect supercell at its one k-point, and the crystal's own cell on a k-mesh, with its atoms given that part of the supercell's moves which keeps the crystal's symmetry. Having only one k-point shifts that level, usually downwards through the exact exchange, and counting the step from it cancels that error.", "With r²SCAN, VASP also relaxed the states that are stable or nearly so in a larger supercell, of 128 atoms whose images lie 15.6 Å apart, and corrected them likewise. That changed their energies by 0.00 eV at −1. HSE06 wasn't run in that cell, and its energies at those charges are given the same changes.", "As the Fermi level rises through the gap, the defect's charge goes from 0 to −1. (0/−1) is shallow: no deeper state of its hole was found, and a hydrogen-like model with a calculated band mass of 0.6 free-electron masses binds it by roughly 0.06 eV. No positive state was found to be stable in the gap (though the crossing (+1/−1) lies only 0.40 eV inside the valence band).", "Counting from the valence-band top, the study from r²SCAN's energies, in HSE06's gap of 1.07 eV on r²SCAN's structure, has (0/−1) shallow, about 0.06 eV from the valence-band top by a hydrogen-like model.", "At a charge of −1, it has 4 S at 2.44 Å, where Cd had 4 S at 2.53 Å.", "In HSE06 some of the charge is in a band at a charge of 0, so that state is left out.", "The defect's own relaxation in HSE06 gained 0.03 eV at +1 and 0.01 eV at −1.", "These further numbers aren't settled. A state at a charge of 0 isn't counted, since some of the charge is in a band. If it is counted, then by HSE06's own states, at +1, 0 and −1, (0/−1) lies 0.15 eV above the valence-band top. The energy of so spread a hole depends on the cell. At its one k-point, the perfect crystal's highest filled level lies 0.17 eV below the valence-band top, and the hole gains up to 0.13 eV by exchange with itself."]}, "run_times": {"this_property": ["Our DFT code, HSE06 single point with band energies (8 atoms, 5×5×5 k-mesh, bands at 2 k-points): 56 s on 16 vCPUs (AMD EPYC).", "Our DFT code, r²SCAN single point with band energies (8 atoms, 147 k-points, bands at 4 k-points): 10 s on 4 vCPUs (AMD EPYC).", "Our DFT code, r²SCAN DFPT permittivity and Born charges with their ground state (8 atoms, 75 k-points): 9.0 min on 4 vCPUs (AMD EPYC).", "Our DFT code, r²SCAN DFPT Γ-point phonons with their ground state (8 atoms, 75 k-points): 8.0 min on 16 vCPUs (AMD EPYC).", "pydefect, finite-size charge corrections, 11 runs: 2 to 3 s each on 4 vCPUs (AMD EPYC), summing to 28 s.", "Our DFT code, HSE06 single point of the perfect supercell for the step to the valence-band top (48 atoms, 1 k-point): 24 s on 16 vCPUs (Intel Xeon).", "Our DFT code, HSE06 single point with band edges, on the relaxed atoms, for the step to the valence-band top (8 atoms, 125 k-points): 24 s on 16 vCPUs (Intel Xeon).", "Our DFT code, HSE06 single point with band edges for the step to the valence-band top (8 atoms, 125 k-points): 28 s on 16 vCPUs (Intel Xeon).", "Its runs, timed or not, include those on the perfect crystal, and the semilocal search for the defect's structures."]}}